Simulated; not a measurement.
{"formula": "Sr3Cu3Zn", "space_group": "Cmcm", "property": "plasma frequency and Fermi velocity", "method": {"name": "r²SCAN", "program": "The DFT code and BoltzTraP2 26.3.1", "known_error": "In our tests on 28 metals, its plasma frequencies missed the measured ones by 13% in the median and were mostly too high, most of all in the magnets Fe and FeSn, at 1.7 and 2.6 times the measured."}, "notes": ["BoltzTraP2 interpolated the bands from 1872 irreducible k-points. The sums over the Fermi surface are at 300 K, without spin–orbit coupling. The plasma frequency is Drude's, unscreened. All electrons are taken to have one mean free path λ, which isn't calculated. Correlations that make electrons heavier are left out."], "structure": {"cell": {"a": 4.365, "b": 11.33, "c": 14.109}, "sites": [["Sr", "4c", 0, 0.0144, 0.25], ["Sr", "8f", 0, 0.269, 0.6056], ["Cu", "4c", 0, 0.3295, 0.25], ["Cu", "8f", 0, 0.445, 0.0799], ["Zn", "4a", 0, 0, 0]], "relaxed_in": "r²SCAN", "starting_structure": "a calculated one from the Alexandria database"}, "values": {"plasma_frequency_eV": 2.67, "rms_fermi_velocity_1e5_m_per_s": 4.05, "resistivity_times_mean_free_path_1e-16_ohm_m2": 30.7, "lowest_plasma_frequency_eV": 1.77, "highest_plasma_frequency_eV": 3.38, "resistivity_times_mean_free_path_along_best_axis_1e-16_ohm_m2": 21.0, "resistivity_times_mean_free_path_along_worst_axis_1e-16_ohm_m2": 58.2}, "ground_state": {"method": "r²SCAN", "program": "dft", "energy_above_hull_meV_per_atom": 50, "magnetic_order": "none"}, "notes_on_the_results": {"notes": ["The plasma frequency is 3.38 eV along a, 2.62 along c and 1.77 along b, with a root mean square of 2.67. On their own k-mesh, these sums have 0.42 states per eV and atom at the Fermi level.", "The resistivity times λ is 21.0 × 10⁻¹⁶ Ω m² along a, 30.3 along c and 58.2 along b, with a harmonic mean of 30.7."]}, "run_times": {"this_property": ["r²SCAN single point with band energies, 11 runs (14 atoms, 180 k-points): from 14 s (bands at 60 k-points) to 54 s (bands at 320 k-points) on 16 vCPUs (AMD EPYC), summing to 6.5 min.", "BoltzTraP2, band interpolation and Boltzmann transport, 5 runs (14 atoms, 8 bands): from 3 s (60 irreducible k-points) to 18 s (1,872 irreducible k-points) on 4 vCPUs (Intel Xeon), summing to 33 s.", "Together these used 1.8 vCPU-hours."]}}